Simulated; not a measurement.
{"formula": "Rh3SnB", "space_group": "P4/mbm", "property": "optical response and colour of a metal", "method": {"name": "r²SCAN", "program": "dft", "known_error": "In our tests on 21 metals, its reflectance near 633 nm missed the measured one by 4 percentage points in the median, but by 19 to 28 in copper, TiN and AuAl₂, and in an earlier test by 38 in VN."}, "notes": ["The spectrum is that of independent particles, without local fields or spin–orbit coupling. The free electrons' damping isn't calculated, but taken as 0.1 eV. The transitions between bands are smeared by 0.1 eV, and their lifetimes, which would smooth peaks and dips, are left out.", "A reflectance is a flat surface's at normal incidence, and the colour is that of its mirror reflection in daylight. They and ε are means over polarisations. The film is free-standing and has that mean ε, and the sunlight is AM1.5G. The sphere is far smaller than the wavelength, and a value for a range is a mean over photon energy."], "caution": "Some of these results are doubtful; see the notes after them.", "values": {"unscreened_plasma_energy_of_free_electrons_eV": null, "polarisation_of_plasmon_and_onset": "none, as they are those of the mean ε", "lowest_plasmon_eV": null, "interband_onset_eV": null, "reflectance_percent": {"450 nm": 49, "550 nm": 58, "633 nm": 59, "650 nm": 59}, "permittivity_at_633_nm": {"ε1": 2.7, "ε2": 31}, "interband_ε2": {"0.5 eV": 33, "0.75 eV": 30, "1 eV": 32, "1.25 eV": 24, "1.5 eV": 30, "2 eV": 30, "3 eV": 11, "5 eV": 11}, "colour_CIELAB": {"L*": 81, "a*": -2, "b*": 8, "C*": 9}, "sunlight_absorbed_by_an_opaque_piece_percent": 45, "daylight_through_a_10_nm_film_percent": 19, "width_of_hyperbolic_range_eV": 0.0, "absorption_of_a_small_sphere_in_water_um2_per_um3": {"400 to 700 nm": 15, "700 to 1350 nm": 3.1}, "mean_interband_ε2_from_800_to_2500_nm": 30}, "structure": {"cell": {"a": 5.722, "c": 4.249}, "sites": [["Rh", "2a", 0, 0, 0], ["Rh", "4h", 0.1914, 0.6914, 0.5], ["Sn", "2d", 0, 0.5, 0], ["B", "2b", 0, 0, 0.5]], "relaxed_in": "r²SCAN", "starting_structure": "a calculated one from the Open Quantum Materials Database"}, "ground_state": {"method": "r²SCAN", "program": "dft", "energy_above_hull_meV_per_atom": 0, "magnetic_order": "none"}, "notes_on_the_results": {"notes": ["In this method it is a semimetal, whose few free carriers depend on how the Fermi level is smeared. Their plasma energy comes out about 1.3 eV (1.4 across c and 1.1 along c), which is too rough to count as a value, and the plasmon gets none either.", "Up to 8 eV, the mean ε₂ of the transitions between bands has a local peak of 36 at 1.7 eV. It is already over 1 at 0.3 eV, the lowest energy that is looked at, so no onset is given.", "The absorption of a small sphere of it in water has no strong, clear peak between 0.5 and 5 eV, but rises to 38 μm² per μm³ by 5 eV. The sphere's plasmon needs ε₁ near −3.5 and a small ε₂.", "From 5.77 eV to 6.86 eV, ε₁ is negative for one polarisation and positive for another, and that is the widest of several such stretches. But to count as hyperbolic it has to be larger in size than ε₂ in both, and no such range is 0.05 eV wide. Within that stretch it comes nearest at 6.12 eV, where ε is −1.1 + 8.5i across c and 2.3 + 9.2i along c."]}, "run_times": {"this_property": ["r²SCAN single point with independent-particle optics (10 atoms, 432 k-points, 143 bands, k·p interpolation between the k-points): 1.7 min on 4 vCPUs (AMD EPYC)."]}}